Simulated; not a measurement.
{"formula": "TlHgIrF6", "space_group": "P-31c", "property": "band gap", "method": {"name": "HSE06, without phonons or spin–orbit coupling, but for the values that name the coupling", "program": "dft", "known_error": "We have no test on such crystals, and in our tests on nine compounds of Pd, Pt or Ir without moments, none an oxide, fluoride or chloride, HSE06 missed the measured gap by 0.3 eV on average, either way."}, "notes": ["In our tests on eight semiconductors of Ru or Ir, HSE06's gaps were 0.3 eV wider than measured on average, and r²SCAN's were the nearer in six.", "HSE06's band edges were sought on its k-mesh, at points where the ground state's bands lie at or near their edges, and where its own levels pointed to a narrower gap. So a place that symmetry doesn't fix is usually taken from those bands, and is only rough.", "The change that spin–orbit coupling makes to the gap is from HSE06 made self-consistent with it.", "In our tests on five halides of Tl or Pb, HSE06's gap with the coupling was 0.4 to 1.0 eV narrower than the measured one.", "Coordinates of k are in the reciprocal axes of the conventional cell."], "values": {"band_gap_eV": 2.33, "gap_type": "indirect", "valence_top_at": "near k = (0.66, −0.33, 0.41)", "conduction_bottom_at": "Γ", "least_direct_gap_eV": 2.54, "least_direct_gap_at": "Γ", "band_gap_with_spin_orbit_eV": 1.96, "least_direct_gap_with_spin_orbit_eV": 2.14}, "structure": {"cell": {"a": 6.008, "c": 10.656}, "sites": [["Tl", "2b", 0, 0, 0], ["Hg", "2c", "1/3", "2/3", 0.25], ["Ir", "2d", "2/3", "1/3", 0.25], ["F", "12i", 0.0454, 0.3875, 0.6529]], "relaxed_in": "r²SCAN", "starting_structure": "a calculated one from the Alexandria database"}, "ground_state": {"method": "r²SCAN", "program": "dft", "energy_above_hull_meV_per_atom": 44, "band_gap_eV": 1.27, "band_gap_with_spin_orbit_eV": 0.95, "magnetic_order": "none"}, "run_times": {"this_property": ["HSE06 single point with band energies, 2 runs (18 atoms): 19 s (12 k-points, bands at 1 k-point) and 72 s (48 k-points, bands at 4 k-points) on 16 vCPUs (Intel Xeon).", "HSE06+SOC single point with band energies (18 atoms, 12 k-points, bands at 1 k-point): 67 s on 32 vCPUs (Intel Xeon).", "Together these used 60 vCPU-minutes."]}}